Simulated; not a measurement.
{"formula": "TlMnZrF7", "space_group": "Cmcm", "property": "Bader charges", "method": {"name": "r²SCAN+U (U = 1.7 eV on Mn), with Bader's analysis of the density", "program": "our DFT code", "known_error": "In our tests on over 100 crystals, our DFT code's and VASP's mean charges of an element differed by 0.01 e in the median, and by about 0.3 e at most, in perchlorates, where our DFT code's match a calculation with all the electrons."}, "notes": ["A Bader charge is not an oxidation state: in a salt it's usually smaller, and in an alloy it also counts how the atoms share the space.", "Our own script averages the atoms' charges, and gives any maximum of the density on a bond between two like atoms of a non-metal or metalloid to those atoms.", "The values leave out spin–orbit coupling.", "The remaining notes are on the crystal's structure and ground state.", "A measured crystal that otherwise matches it is reported with a distortion to a lower symmetry, which the calculated one lacks.", "In our tests on five chlorides and bromides, the gap in r²SCAN with a U was up to 1.5 eV too narrow. We have tested no fluoride, whose gap may be several eV too narrow.", "With spin–orbit coupling a gap in r²SCAN+U is usually too narrow, so it needn't be nearer the real one than the gap without.", "r²SCAN+U can choose the wrong magnetic order, or give one to a crystal that really has none."], "caution": "The crystal's structure or ground state is in some doubt; see the notes after the results.", "structure": {"cell": {"a": 6.679, "b": 10.962, "c": 8.299}, "sites": [["Tl", "4a", 0, 0, 0], ["Mn", "4c", 0, 0.3084, 0.25], ["Zr", "4c", 0, 0.6908, 0.25], ["F", "4c", 0, 0.5046, 0.25], ["F", "8f", 0, 0.2999, 0.506], ["F", "8g", 0.1828, 0.848, 0.25], ["F", "8g", 0.198, 0.1416, 0.25]], "relaxed_in": "r²SCAN+U (U = 1.7 eV on Mn)", "starting_structure": "a measured one from the Crystallography Open Database"}, "values": {"mean_charges_e": {"Tl": 0.92, "Mn": 1.69, "Zr": 2.88, "F": -0.78}, "mean_basin_volumes_Å3": {"Tl": 29.7, "Mn": 9.7, "Zr": 9.5, "F": 14.6}}, "ground_state": {"method": "r²SCAN+U", "program": "our DFT code", "energy_above_hull_meV_per_atom": 0, "magnetic_order": "antiferromagnetic", "kind_of_order_is_decided_in_this_method": false}, "notes_on_the_results": {"notes": ["The remaining notes are on the crystal's structure and ground state.", "The crystal's relaxation began in space group P2_1/m with 20 atoms in the primitive cell, and ended within 0.03 Å of the higher symmetry of space group Cmcm.", "The magnetic order is undecided, since the lowest states are too close to rank with confidence.", "The gap depends on the order: in r²SCAN+U and on the same k-points, another state, with a net moment of 5.0 μB per formula unit, has a gap that is 0.20 eV narrower.", "The ground state's band edges weren't searched for again with spin–orbit coupling, so its gap with that may be too wide."]}, "run_times": {"this_property": ["Our DFT code, r²SCAN+U single point with Bader charges (40 atoms, 72 k-points, spin-polarised): 88 s on 16 vCPUs (AMD EPYC)."]}}